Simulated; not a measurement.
{"formula": "Dy3AgGeS7", "space_group": "P6_3", "property": "point defect", "of": {"defect": "Sb on Ge's site"}, "method": {"name": "HSE06 supercell at one k-point, with the atoms held where r²SCAN left them after a search in PBEsol, and corrected for its size", "program": "VASP 6.6.1, with our DFT code for the band gap and the permittivities, and pydefect 0.10.1 for the correction"}, "notes": ["Charges from +1 to −1 were calculated, in a supercell of 48 atoms whose images lie 10.0 Å apart. There, at one mean-value k-point, away from Γ, VASP relaxed eleven defect structures with PBEsol, and then, with r²SCAN, the best at each charge that the defect held. A relaxation stops, often at its first step in the second functional, once it is predicted to gain under 4 meV more in the first or 8 meV in the second, and that gain is counted. One that runs out of steps may have up to 50 meV left. The size correction (after Kumagai and Oba) uses a static permittivity of 15.8 to 16.3 by axis.", "Only the nearest neighbours are listed, so longer bonds may be left out.", "The remaining notes are on the crystal's structure and ground state.", "Dy is calculated as trivalent, with its 4f electrons held in the core, so their moment and levels are left out. Its PAW file is pslibrary's, regenerated with an added f projector that was set by agreement with VASP.", "r²SCAN puts Cu's and Ag's filled d levels too high, so such a compound's gap is typically 0.6 to 1.1 eV too narrow, and can close."], "caution": "Some of these results are doubtful; see the notes after them.", "structure": {"cell": {"a": 9.981, "c": 5.774}, "sites": [["Ag", "2a", 0, 0, 0], ["Dy", "6c", 0.1332, 0.361, 0.3978], ["Ge", "2b", "1/3", "2/3", 0.813], ["S", "2b", "1/3", "2/3", 0.1919], ["S", "6c", 0.107, 0.275, 0.9366], ["S", "6c", 0.1016, 0.5807, 0.6514]], "relaxed_in": "r²SCAN", "starting_structure": "a guess, made by putting other elements into another crystal's structure, and relaxing or resizing it with learned potentials"}, "values": {"host_band_gap_eV": 2.92, "stable_charges": [1, 0, -1], "transition_levels": [{"charges": "+1/0", "above_valence_band_eV": 1.77, "below_conduction_band_eV": 1.16}, {"charges": "0/-1", "above_valence_band_eV": 1.81, "below_conduction_band_eV": 1.12}]}, "ground_state": {"method": "r²SCAN", "program": "our DFT code", "energy_above_hull_meV_per_atom": 10, "magnetic_order_without_4f_moments": "none"}, "notes_on_the_results": {"notes": ["VASP then ran HSE06 on three of the defect's structures and on the perfect cell, with the atoms held. Those are the states that were stable in r²SCAN or might become so, and the hybrid hasn't tested any other charge. The valence-band top is the perfect cell's highest level, moved by r²SCAN's step from its k-point to the true top, and the gap of 2.9 eV is HSE06's by our DFT code. The 4f electrons of Dy are held in the core, so any band edge, level or trapping that they would bring is left out.", "As the Fermi level rises through the gap, the defect's charge goes from +1 to 0, then −1. (+1/0) lies 1.77 eV above the valence-band top and 1.16 eV below the conduction-band bottom. (0/−1) lies 1.81 eV above the valence-band top and 1.12 eV below the conduction-band bottom.", "Counting from the valence-band top, the study from r²SCAN's energies, in the same gap, has (+1/0) at 1.67 eV; (0/−1) at 1.81 eV.", "At a charge of +1, it has 4 S at 2.33 to 2.38 Å, where Ge had 4 S at 2.19 to 2.23 Å. At a charge of 0, with one unpaired electron and 73% of the atoms' spin on three S and one Sb, it has 4 S at 2.45 to 2.48 Å, where Ge had 4 S at 2.19 to 2.23 Å. At a charge of −1, it has 4 S at 2.54 to 2.57 Å, where Ge had 4 S at 2.19 to 2.23 Å, and lies 0.3 Å off the site.", "The charge 0 is stable by only 0.02 eV, which is within this method's error, so it may not be stable at all. HSE06 often makes so wide a gap too narrow, by a few tenths of an eV or, in the widest, by over 2 eV, so levels may lie further from one edge or both than is given, and one just inside the true gap may be missed."], "on_the_method": {"known_error": "Twenty donors' levels were 0.13 eV from measured ones on average, but the eight deeper than 0.1 eV were 0.3 off and the worst 1.2."}}, "run_times": {"this_property": ["Our DFT code, r²SCAN single point (24 atoms, 36 k-points): 14 s on 4 vCPUs (AMD EPYC).", "Our DFT code, HSE06 single point with band energies (24 atoms, 36 k-points, bands at 4 k-points): 11 min on 16 vCPUs (Intel Xeon).", "Our DFT code, r²SCAN single point with band energies (24 atoms, 45 k-points, bands at 4 k-points): 22 s on 4 vCPUs (AMD EPYC).", "Our DFT code, r²SCAN DFPT Γ-point phonons, permittivity and Born charges with their ground state (24 atoms, 45 k-points, 288-point k-mesh for the field's response in a reduced basis): 26 min on 16 vCPUs (Intel Xeon).", "pydefect, finite-size charge corrections, 12 runs: 2 to 3 s each on 4 vCPUs, summing to 26 s.", "Its runs, timed or not, include those on the perfect crystal, and the semilocal search for the defect's structures."]}}